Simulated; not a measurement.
{"formula": "ZrSe2Cl12", "space_group": "Fdd2", "property": "effective masses", "method": {"name": "r²SCAN+rVV10 without spin–orbit coupling or phonons, as the bare bands' conductivity masses, averaged over each edge's carriers at 300 K", "program": "The DFT code and BoltzTraP2 26.3.1"}, "notes": ["A carrier's mass is the harmonic mean over directions.", "The distance to the next band is the least at one k-point, among the states within 0.1 eV of the edge.", "A density-of-states mass gives the effective density of states at 300 K, and can lie under the conductivity mass where a band isn't parabolic.", "Coordinates of k are in the reciprocal axes of the conventional cell.", "The remaining notes are on the crystal's structure and ground state.", "In a crystal of molecules, the gap in r²SCAN+rVV10 was typically 35 to 45% narrower than by G₀W₀ in our tests."], "values": {"electron_mass_mₑ": 12, "electron_masses_by_direction_mₑ": {"along b": 10, "along a": 12, "along c": 16}, "electron_density_of_states_mass_mₑ": 15, "effective_density_of_conduction_states_at_300_K_per_cm3": 1.5e+21, "conduction_bottom_at": "zone-boundary point k = (0.5, 0.5, 0.5)", "distance_to_the_next_conduction_band_eV": 0.0, "hole_mass_mₑ": 7.5, "hole_masses_by_direction_mₑ": {"along c": 4.0, "along a": 12, "along b": 16}, "hole_density_of_states_mass_mₑ": 5.1, "effective_density_of_valence_states_at_300_K_per_cm3": 2.9e+20, "valence_top_at": "Γ", "distance_to_the_next_valence_band_eV": 0.0}, "structure": {"cell": {"a": 11.595, "b": 12.659, "c": 21.571}, "sites": [["Zr", "8a", 0, 0, 0], ["Se", "16b", 0.0089, 0.2197, 0.5821], ["Cl", "16b", 0.1139, 0.1641, 0.5046], ["Cl", "16b", 0.118, 0.1593, 0.6569], ["Cl", "16b", 0.1187, 0.4065, 0.0801], ["Cl", "16b", 0.1215, 0.1609, 0.9998], ["Cl", "16b", 0.1208, 0.4175, 0.5819], ["Cl", "16b", 0.123, 0.1695, 0.1714]], "relaxed_in": "r²SCAN+rVV10", "starting_structure": "a measured one from the Crystallography Open Database"}, "ground_state": {"method": "r²SCAN+rVV10", "program": "dft", "energy_above_hull_meV_per_atom": 0, "magnetic_order": "none"}, "notes_on_the_results": {"on_the_method": {"known_error": "We have no test on crystals of molecules or on bands as narrow as its electrons' and holes', whose masses depend strongly on the functional, and whose real carriers often hop as small polarons."}}, "run_times": {"this_property": ["r²SCAN+rVV10 single point with band energies, 6 runs (30 atoms, 16 k-points): from 24 s (bands at 18 k-points) to 8.2 min (bands at 320 k-points) on 16 vCPUs (Intel Xeon), summing to 17 min.", "BoltzTraP2, band interpolation and Boltzmann transport (30 atoms, 24 bands, 205 irreducible k-points): 7 s on 4 vCPUs (AMD EPYC).", "Together these used 4.6 vCPU-hours."]}}